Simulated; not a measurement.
{"formula": "Rb2MgCdAs2", "space_group": "P-4m2", "property": "effective masses", "method": {"name": "r²SCAN+rVV10 without spin–orbit coupling or phonons, as the bare bands' conductivity masses, averaged over each edge's carriers at 300 K", "program": "The DFT code and BoltzTraP2 26.3.1", "known_error": "In our tests against HSE06 with spin–orbit coupling, r²SCAN's mean masses were 8% off for the electrons of 12 semiconductors and 13% off for the holes of nine, which were mostly too light."}, "notes": ["A carrier's mass is the harmonic mean over directions.", "The distance to the next band is the least at one k-point, among the states within 0.1 eV of the edge.", "Spin–orbit coupling splits a degenerate valence top, and can make the holes' density-of-states mass lighter."], "caution": "The crystal's structure or ground state is in some doubt; see the notes after the results.", "structure": {"cell": {"a": 4.579, "c": 8.134}, "sites": [["Rb", "2g", 0, 0.5, 0.3562], ["Mg", "1a", 0, 0, 0], ["Cd", "1b", 0.5, 0.5, 0], ["As", "2g", 0, 0.5, 0.8105]], "relaxed_in": "r²SCAN+rVV10", "starting_structure": "a calculated one from the Open Quantum Materials Database"}, "values": {"electron_mass_mₑ": 0.14, "electron_masses_by_direction_mₑ": {"in the ab plane": 0.13, "along c": 0.2}, "electron_density_of_states_mass_mₑ": 0.14, "effective_density_of_conduction_states_at_300_K_per_cm3": 1.3e+18, "conduction_bottom_at": "Γ", "distance_to_the_next_conduction_band_eV": 0.65, "hole_mass_mₑ": 0.59, "hole_masses_by_direction_mₑ": {"in the ab plane": 0.41, "along c": 5.4}, "hole_density_of_states_mass_mₑ": 1.9, "effective_density_of_valence_states_at_300_K_per_cm3": 6.4e+19, "valence_top_at": "Z", "distance_to_the_next_valence_band_eV": 0.0}, "ground_state": {"method": "r²SCAN+rVV10", "program": "dft", "energy_above_hull_meV_per_atom": 0, "magnetic_order": "none"}, "notes_on_the_results": {"notes": ["Two bands meet at the valence top, to within 5 meV.", "The remaining notes are on the crystal's structure and ground state.", "At its size, the gap in r²SCAN+rVV10 is typically 20 to 40% too narrow, by our tests, and can be under half the real one."]}, "run_times": {"this_property": ["r²SCAN+rVV10 single point with band energies, 3 runs (6 atoms, 128 k-points): from 9 s (bands at 1 k-point) to 42 s (bands at 109 k-points) on 4 vCPUs (Intel Xeon), summing to 75 s.", "r²SCAN+rVV10 single point with band energies, 4 runs (6 atoms, 128 k-points): from 9 s (bands at 226 k-points) to 14 s (bands at 320 k-points) on 16 vCPUs (Intel Xeon), summing to 47 s.", "BoltzTraP2, band interpolation and Boltzmann transport (6 atoms, 3 bands, 599 irreducible k-points): 13 s on 4 vCPUs (Intel Xeon).", "Together these used 18 vCPU-minutes."]}}